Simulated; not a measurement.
{"formula": "BaAu2(SO4)4", "space_group": "C2/m", "property": "Seebeck coefficient against doping and temperature", "of": {"carriers": "holes"}, "method": {"name": "Boltzmann equation at a constant relaxation time, on r²SCAN's bands with spin–orbit coupling", "program": "The DFT code and BoltzTraP2 26.3.1", "known_error": "In our only tests with gaps over 1 eV in r²SCAN, on three oxides and TiCoSb, whose gaps reach 2.2 eV, it fell short of all 14 measured coefficients, typically by a third. Our checks add no k-points between the lines that a note describes, so a value can occasionally be off by several times what they show, above all where many bands cross near an edge, as in a supercell."}, "notes": ["Each mass is that of one parabolic band with as many holes and the same conductivity or Seebeck coefficient.", "While one sign of carrier conducts, the coefficient depends on how the relaxation time changes with energy, and not on its length. The second set of values has scattering in proportion to the density of states, which in doped crystals missed measurements by more, nearly always falling short, and sometimes had the wrong sign.", "Doping only moves the Fermi level in the static crystal's bands, which is crude at 10²¹ per cm³. Phonon drag and polarons are left out, and whether the crystal can be so doped or so heated isn't calculated.", "The remaining notes are on the crystal's structure and ground state.", "In our tests on compounds of Rh, Ir, Pd, Pt or Au with oxygen or a halogen, the gap in r²SCAN was typically 30 to 50% narrower than HSE06's, which may itself be too wide."], "caution": "Some of these results are doubtful; see the notes after them.", "structure": {"cell": {"a": 9.74, "b": 9.14, "c": 9.209, "beta": 112.21}, "sites": [["Ba", "2a", 0, 0, 0], ["Au", "2c", 0, 0, 0.5], ["Au", "2d", 0, 0.5, 0.5], ["S", "8j", 0.1579, 0.2494, 0.7262], ["O", "8j", 0.0208, 0.3483, 0.6634], ["O", "8j", 0.1369, 0.1637, 0.8474], ["O", "8j", 0.1583, 0.1515, 0.5909], ["O", "8j", 0.2077, 0.1662, 0.23]], "relaxed_in": "r²SCAN", "starting_structure": "a calculated one from the Materials Project"}, "values": {"net_doping_per_cm3": [1e+18, 1e+19, 1e+20, 1e+21], "seebeck_coefficient_microvolt_per_K": {"300 K": [765, 566, 368, 166], "600 K": [790, 592, 393, 188], "900 K": [804, 605, 406, 202]}, "seebeck_coefficient_with_scattering_by_density_of_states_microvolt_per_K": {"300 K": [797, 598, 401, 202], "600 K": [818, 619, 420, 214], "900 K": [824, 626, 427, 222]}, "seebeck_coefficient_by_axis_microvolt_per_K": {"best conducting": {"300 K": [767, 569, 370, 168], "600 K": [792, 593, 394, 189], "900 K": [804, 606, 407, 203]}, "second": {"300 K": [686, 487, 287, 73], "600 K": [712, 514, 314, 102], "900 K": [735, 536, 337, 131]}, "third": {"300 K": [698, 500, 301, 91], "600 K": [746, 547, 349, 150], "900 K": [816, 618, 420, 234]}}, "conductivity_over_relaxation_time_1e18_per_ohm_m_s": {"300 K": [0.0031, 0.031, 0.31, 3.0], "600 K": [0.0027, 0.027, 0.27, 2.6], "900 K": [0.0024, 0.024, 0.24, 2.3]}, "conductivity_over_relaxation_time_by_axis_1e18_per_ohm_m_s": {"best conducting": {"300 K": [0.0091, 0.091, 0.91, 8.8], "600 K": [0.008, 0.08, 0.8, 7.7], "900 K": [0.0071, 0.071, 0.7, 6.7]}, "second": {"300 K": [0.00025, 0.0025, 0.024, 0.16], "600 K": [0.00012, 0.0012, 0.011, 0.084], "900 K": [7.2e-05, 0.00072, 0.007, 0.055]}, "third": {"300 K": [2.9e-05, 0.00029, 0.0028, 0.021], "600 K": [1.6e-05, 0.00016, 0.0015, 0.012], "900 K": [1.2e-05, 0.00012, 0.0012, 0.011]}}, "fermi_level_below_the_valence_band_top_eV": {"300 K": [-0.18, -0.12, -0.06, 0.01], "600 K": [-0.39, -0.27, -0.15, -0.02], "900 K": [-0.62, -0.44, -0.26, -0.06]}, "conductivity_mass_in_electron_masses": {"300 K": [9.0, 9.0, 9.0, 9.4], "600 K": [10, 10, 10, 11], "900 K": [12, 12, 12, 12]}, "seebeck_mass_in_electron_masses": {"300 K": [8.2, 8.2, 8.1, 7.1], "600 K": [5.0, 5.0, 4.9, 4.3], "900 K": [3.7, 3.7, 3.6, 3.3]}, "highest_power_factor_over_relaxation_time_1e10_W_per_m_K2_s": {"300 K": 8.4, "600 K": 9.2, "900 K": 9.3}, "doping_at_that_power_factor_per_cm3": {"300 K": 8e+20, "600 K": 9e+20, "900 K": 1e+21}, "seebeck_coefficient_at_that_power_factor_microvolt_per_K": {"300 K": 187, "600 K": 195, "900 K": 202}, "gap_of_these_bands_eV": 2.34}, "ground_state": {"method": "r²SCAN", "program": "dft", "energy_above_hull_meV_per_atom": 0, "magnetic_order": "none"}, "notes_on_the_results": {"notes": ["The holes are so heavy that they may hop rather than move in bands, which the calculation assumes.", "The bands have a gap of 2.34 eV, against a gap of 2.29 eV without spin–orbit coupling.", "Within 0.3 eV of their top, the valence bands have maxima at the zone-boundary point k = (0, 0, 0.5) (one valley) and at the zone-boundary point k = (0.5, 0.5, −0.5) (one valley, 0.17 eV lower). Here k is in the reciprocal axes of the conventional cell. Valleys with a barrier of under 15 meV between them count as one. Where two bands cross, the interpolation can make the crossing look like a valley.", "The sums count the calculated bands' states within 1.2 eV of the band edges, with BoltzTraP2's limit on the Fermi function's argument (fd._FD_XMAX) set to 60. For the second set, our script finds the mean squared velocity at each energy in bins of 0.005 meV, on up to eight randomly shifted k-meshes.", "BoltzTraP2 interpolated the bands from 248 k-points that symmetry leaves distinct, and misses further points near the edges by about 1 meV. The crystal's lattice planes lie up to 8.5 Å apart, so each k-point near a band edge was put on a line of 12 across the zone, at right angles to those planes. As a check, the sums were repeated with lines of half as many, and with a Fourier series that is smoother from one line to the next, each time with other random shifts. That changes the given tables of Seebeck coefficients and conductivities by 2% or less, with a coefficient's size taken as at least 86 μV/K and at most 500.", "The values without an axis are for grains of all orientations side by side. In so low a symmetry the axes are the conductivity's principal ones, which are found anew at each doping and temperature. It can conduct under 5% as well along the second and along the third as it does at best, so the coefficient there is of little use.", "The highest power factor is sought among the dopings of 10¹⁷ to 10²¹ per cm³ that give the coefficient the carriers' own sign, and leave the Fermi level within 0.5 eV of the gap. At 900 K it is still rising at one of those limits."]}, "run_times": {"this_property": ["r²SCAN+SOC single point with band energies, 3 runs (23 atoms, 32 k-points): from 36 s (bands at 33 k-points) to 81 s (bands at 107 k-points) on 16 vCPUs, summing to 3.0 min.", "BoltzTraP2, band interpolation and Boltzmann transport, 3 runs (23 atoms, 14 bands): from 12 s (248 irreducible k-points) to 15 s (126 irreducible k-points) on 4 vCPUs (AMD EPYC), summing to 42 s.", "BoltzTraP2, band interpolation and search for valleys (23 atoms, 14 bands, 100 irreducible k-points): 3 s on 4 vCPUs (AMD EPYC).", "Together these used 52 vCPU-minutes."]}}